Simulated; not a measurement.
{"formula": "Ti2CrNi9", "space_group": "P4/mmm", "property": "relaxed structure and formation energy", "method": {"name": "r²SCAN", "program": "dft", "known_error": "On magnetic metals in our tests, it missed measured formation enthalpies by 0.08 eV per atom and volumes by 2% on average. Its competing phases and elements may have used any of our builds. Put on one zero, their energies agreed within 0.13 meV per atom in nine of ten, but about one magnetic run in fifty ended in another state."}, "notes": ["A learned potential took the relaxation's first steps, and DFT finished it. No distortion of lower symmetry was looked for, except any that an order of spins or orbitals brings, so the crystal may be unstable against one.", "The hull is built from a list of measured and predicted phases of these elements, in the same method. Most of those were relaxed by a learned potential and then loosely by DFT, which in a few left the potential's cell as it was.", "In our tests the cohesive energies of 22 transition metals missed by 0.4 eV per atom on average, and a compound carries its elements' errors in proportion.", "The states at the Fermi level are averaged over about 0.1 eV.", "A label such as Ni1 counts that element's sites, in the structure's order.", "Our list of phases has no other structure of this formula, so none was compared.", "r²SCAN puts the magnetic metals Cr, Fe and Co too low in energy beside many of their compounds, so one that has been made can seem unstable, most of all where that element is among its competing phases. In our tests, the formation energies of CoSb, Co₂P, Zr₂Co, HfCo₂, FeGe, FeSi and Cr₃Si lay about 0.1 to 0.2 eV per atom above measured ones, but those of Pt's alloys with Cr or Fe (CrPt₃, FePt, FePt₃ and Fe₃Pt) lay about as far below.", "r²SCAN can give a metal moments that are too large, or that the real one lacks, and can choose the wrong order."], "values": {"formation_energy_eV_per_atom": -0.282, "energy_above_hull_meV_per_atom": 28, "cohesive_energy_eV_per_atom": 4.84, "band_gap_eV": 0.0, "states_at_fermi_level_per_eV_per_atom": 0.72, "unenhanced_sommerfeld_coefficient_mJ_per_K2_per_mol_of_atoms": 1.69, "density_g_per_cm3": 8.3, "volume_Å3_per_atom": 11.27, "magnetic_order": "ferromagnetic", "kind_of_order_is_decided_in_this_method": true, "net_moment_μB_per_formula_unit": 2.52, "dimensions_of_bonding": 3, "is_polar": false, "nearest_neighbours_Å": {"Cr–Ni": 2.51, "Ni–Ni": 2.51, "Ti–Ni": 2.51}, "neighbours": {"Ti": "12 Ni (4 at 2.51, 4 at 2.52 and 4 at 2.53 Å) [cuboctahedron]", "Cr": "12 Ni (8 at 2.51 and 4 at 2.52 Å) [cuboctahedron]", "Ni1": "8 Ni at 2.51 Å and 4 Cr at 2.52 Å [cuboctahedron]", "Ni2": "8 Ni at 2.52 Å and 4 Ti at 2.53 Å [cuboctahedron]", "Ni3": "4 Ti at 2.52 Å and 8 Ni at 2.52 Å [cuboctahedron]", "Ni4": "2 Cr at 2.51 Å, 8 Ni (2 at 2.51 and 6 at 2.52 Å) and 2 Ti at 2.51 Å [cuboctahedron]"}, "shortest_distances_of_other_pairs_Å": {"Ti–Cr": 3.54, "Ti–Ti": 3.56, "Cr–Cr": 3.56}, "lowest_mixture_of_other_formulas": [{"formula": "TiNi3", "space_group": "P6_3/mmc", "share_of_atoms": 0.667, "formation_energy_eV_per_atom": -0.465, "structure_is_from": "the Materials Project"}, {"formula": "Ni", "share_of_atoms": 0.25}, {"formula": "Cr", "share_of_atoms": 0.083}], "energy_above_that_mixture_meV_per_atom": 28}, "structure": {"cell": {"a": 3.558, "c": 10.682}, "sites": [["Ti", "2g", 0, 0, 0.3313], ["Cr", "1a", 0, 0, 0], ["Ni", "1c", 0.5, 0.5, 0], ["Ni", "2e", 0, 0.5, 0.5], ["Ni", "2h", 0.5, 0.5, 0.333], ["Ni", "4i", 0, 0.5, 0.1654]], "relaxed_in": "r²SCAN", "before_relaxation": {"source": "a calculated one from the Alexandria database", "space_group": "P4/mmm", "cell": {"a": 3.595, "c": 10.776}, "sites": [["Ti", "2g", 0, 0, 0.3309], ["Cr", "1a", 0, 0, 0], ["Ni", "1c", 0.5, 0.5, 0], ["Ni", "2e", 0, 0.5, 0.5], ["Ni", "2h", 0.5, 0.5, 0.3327], ["Ni", "4i", 0, 0.5, 0.1652]]}}, "notes_on_the_results": {"notes": ["The formation energy is relative to ω-Ti (lower in r²SCAN than its usual form), antiferromagnetic bcc Cr and ferromagnetic fcc Ni."]}, "run_times": {"relaxation_and_ground_state": ["The learned potential PET-OMat, first guess at the structure, which DFT may not use (12 atoms): 12 s on 4 vCPUs (AMD EPYC).", "r²SCAN single point, 3 runs (12 atoms): from 13 s (256 k-points, light settings) to 23 s (256 k-points, spin-polarised, light settings) on 4 vCPUs, summing to 53 s.", "r²SCAN single point, 10 runs (spin-polarised): from 11 s (24 atoms, 128 k-points, light settings) to 74 s (48 atoms, 64 k-points, light settings) on 16 vCPUs (AMD EPYC), summing to 5.0 min.", "r²SCAN relaxation, 2 runs (spin-polarised): 18 s (12 atoms, 288 k-points, 6 steps) and 68 s (24 atoms, 392 k-points, 4 steps) on 16 vCPUs (AMD EPYC).", "r²SCAN single point with band energies (12 atoms, 784 k-points, bands at 175 k-points, spin-polarised): 25 s on 16 vCPUs (AMD EPYC).", "Together these used 1.9 vCPU-hours."]}}